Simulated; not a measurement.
{"formula": "CsMgPO4·6H2O", "space_group": "F-43m", "property": "effective masses", "method": {"name": "r²SCAN without spin–orbit coupling or phonons, as the bare bands' conductivity masses, averaged over each edge's carriers at 300 K", "program": "The DFT code and BoltzTraP2 26.3.1", "known_error": "We have no test on bands as narrow as its holes', whose masses depend strongly on the functional, and whose real carriers often hop as small polarons, while in our tests the electrons' masses of 12 semiconductors were 8% off HSE06's."}, "notes": ["The distance to the next band is the least at one k-point, among the states within 0.1 eV of the edge.", "The remaining notes are on the crystal's structure and ground state.", "The gap in r²SCAN is typically 20 to 30% too narrow, by our tests."], "values": {"electron_mass_mₑ": 0.52, "electron_density_of_states_mass_mₑ": 0.51, "effective_density_of_conduction_states_at_300_K_per_cm3": 9.2e+18, "conduction_bottom_at": "Γ", "distance_to_the_next_conduction_band_eV": 2.27, "hole_mass_mₑ": 4.5, "hole_density_of_states_mass_mₑ": 12, "effective_density_of_valence_states_at_300_K_per_cm3": 1.1e+21, "valence_top_at": "L", "distance_to_the_next_valence_band_eV": 0.0}, "structure": {"cell": {"a": 10.019}, "sites": [["Cs", "4a", 0, 0, 0], ["Mg", "4c", 0.25, 0.25, 0.25], ["H", "48h", 0.1922, 0.1922, 0.5117], ["P", "4b", 0.5, 0.5, 0.5], ["O", "16e", 0.5891, 0.5891, 0.5891], ["O", "24g", 0.0439, 0.25, 0.25]], "relaxed_in": "r²SCAN", "starting_structure": "a measured one from the Crystallography Open Database"}, "ground_state": {"method": "r²SCAN", "program": "dft", "energy_above_hull_meV_per_atom": 0, "magnetic_order": "none"}, "run_times": {"this_property": ["r²SCAN single point with band energies (25 atoms, 4×4×4 k-mesh, bands at 16 k-points): 13 s on 4 vCPUs (AMD EPYC).", "r²SCAN single point with band energies, 4 runs (25 atoms, 4×4×4 k-mesh): from 7 s (bands at 38 k-points) to 19 s (bands at 320 k-points) on 16 vCPUs (AMD EPYC), summing to 55 s.", "BoltzTraP2, band interpolation and Boltzmann transport (25 atoms, 4 bands, 106 irreducible k-points): 3 s on 4 vCPUs (Intel Xeon).", "Together these used 16 vCPU-minutes."]}}